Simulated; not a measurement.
{"formula": "Ba7P3N", "space_group": "Cmcm", "property": "relaxed structure and formation energy", "method": {"name": "r²SCAN+rVV10", "program": "dft", "known_error": "On compounds with a large volume per atom in our tests, it missed measured formation enthalpies by 0.06 eV per atom and volumes by 1.7% on average. Its competing phases and elements may have used any of our builds. Put on one zero, their energies agreed within 0.13 meV per atom in nine of ten, but about one magnetic run in fifty ended in another state."}, "notes": ["A learned potential took the relaxation's first steps, and DFT finished it. No distortion of lower symmetry was looked for, except any that an order of spins or orbitals brings, so the crystal may be unstable against one.", "The hull is built from a list of measured and predicted phases of these elements, in the same method. Most of those were relaxed by a learned potential and then loosely by DFT, which in a few left the potential's cell as it was.", "A label such as Ba1 counts that element's sites, in the structure's order.", "The formation energy is relative to bcc Ba, black P (measured enthalpies usually start from red P or else from white P, which lies higher) and N₂ molecules.", "Our list of phases has no other structure of this formula, so none was compared."], "caution": "Some of these results are doubtful; see the notes after them.", "values": {"formation_energy_eV_per_atom": -0.999, "energy_above_hull_meV_per_atom": 40, "cohesive_energy_eV_per_atom": 3.82, "band_gap_eV": 0.0, "states_at_fermi_level_per_eV_per_atom": 0.27, "unenhanced_sommerfeld_coefficient_mJ_per_K2_per_mol_of_atoms": 0.64, "density_g_per_cm3": 4.68, "volume_Å3_per_atom": 34.47, "magnetic_order": "ferromagnetic", "kind_of_order_is_decided_in_this_method": false, "net_moment_μB_per_formula_unit": 1.99, "dimensions_of_bonding": 3, "is_polar": false, "nearest_neighbours_Å": {"Ba–N": 2.71, "Ba–P": 3.07}, "neighbours": {"Ba1": "2 N at 2.79 Å (148° apart) and 2 P at 3.18 Å [BaN₂P₂, with angles of 94 and 148°]", "Ba2": "4 P (1 at 3.07, 1 at 3.11 and 2 at 3.31 Å) [BaP₄ tetrahedron, angles 105 to 116°]", "Ba3": "1 N at 2.71 Å and 3 P (1 at 3.33, 1 at 3.52 and 1 at 3.55 Å) [BaNP₃, with angles of 93 to 147°]", "P1": "8 Ba (4 at 3.31 and 4 at 3.52 Å)", "P2": "7 Ba at 3.07 to 3.55 Å", "N": "6 Ba (4 at 2.71 and 2 at 2.79 Å)"}, "shortest_distances_of_other_pairs_Å": {"Ba–Ba": 3.79}, "lowest_mixture_of_other_formulas": [{"formula": "Ba5P3", "space_group": "P6_3/mcm", "share_of_atoms": 0.727, "formation_energy_eV_per_atom": -1.191, "structure_is_by_analogy": true}, {"formula": "Ba2N", "space_group": "R-3m", "share_of_atoms": 0.273, "formation_energy_eV_per_atom": -0.637, "structure_is_from": "the Materials Project"}], "energy_above_that_mixture_meV_per_atom": 40}, "structure": {"cell": {"a": 14.922, "b": 9.489, "c": 10.712}, "sites": [["Ba", "4c", 0, 0.4188, 0.25], ["Ba", "8g", 0.13, 0.0193, 0.25], ["Ba", "16h", 0.1295, 0.3058, 0.5421], ["P", "4a", 0, 0, 0], ["P", "8g", 0.2049, 0.3255, 0.25], ["N", "4b", 0, 0.5, 0]], "relaxed_in": "r²SCAN+rVV10", "before_relaxation": {"source": "a calculated one from the Alexandria database", "space_group": "Cmcm", "cell": {"a": 14.974, "b": 9.822, "c": 10.841}, "sites": [["Ba", "4c", 0, 0.42, 0.25], ["Ba", "8g", 0.1312, 0.018, 0.25], ["Ba", "16h", 0.1287, 0.3043, 0.5396], ["P", "4a", 0, 0, 0], ["P", "8g", 0.2067, 0.3154, 0.25], ["N", "4b", 0, 0.5, 0]]}}, "notes_on_the_results": {"notes": ["The states at the Fermi level are averaged over about 0.1 eV. Its bands overlap so little that this average may be what gives it most of them, so they and the Sommerfeld coefficient are only rough.", "Through its 2 P and 2 N, Ba1 shares edges with 4 Ba, and corners with 14 Ba (Ba–N/P–Ba 85 to 180°). Through its 4 P, Ba2 shares edges with 5 Ba, and corners with 16 Ba (Ba–P–Ba 85 to 180°). Through its 3 P and 1 N, Ba3 shares edges with 5 Ba, and corners with 14 Ba (Ba–N/P–Ba 78 to 180°).", "The magnetic order is undecided, since a rougher run with opposed spins, which are slight within the atomic spheres, ended near or below parallel spins and wasn't followed up. DFT often gives a metal weak moments that the real one lacks, so this one's may not be real.", "It has no gap, as the valence and conduction bands overlap, by at least 0.09 eV."]}, "run_times": {"relaxation_and_ground_state": ["The learned potential PET-MAD, first guess at the structure, which DFT may not use (22 atoms): 15 s on 4 vCPUs (AMD EPYC).", "r²SCAN+rVV10 single point, 15 runs: from 10 s (22 atoms, 60 k-points, light settings) to 2.9 min (22 atoms, 60 k-points, spin-polarised, light settings) on 16 vCPUs, summing to 9.3 min.", "r²SCAN+rVV10 relaxation, 2 runs (22 atoms, 60 k-points): 28 s (spin-polarised, 5 steps) and 29 s (6 steps) on 16 vCPUs (AMD EPYC).", "r²SCAN+rVV10 single point with band energies, 3 runs (22 atoms, 128 k-points, spin-polarised): from 49 s (bands at 17 k-points) to 77 s (bands at 77 k-points) on 16 vCPUs (AMD EPYC), summing to 3.0 min.", "Together these used 3.6 vCPU-hours."]}}